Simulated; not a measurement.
{"formula": "K3Ag(SO4)2", "space_group": "P-3m1", "property": "relaxed structure and formation energy", "method": {"name": "r²SCAN", "program": "dft", "known_error": "On oxides and halides in our tests, it missed measured formation enthalpies by 0.07 eV per atom and volumes by 1% on average. Its competing phases and elements may have used any of our builds. Put on one zero, their energies agreed within 0.13 meV per atom in nine of ten, but about one magnetic run in fifty ended in another state."}, "notes": ["A learned potential took the relaxation's first steps, and DFT finished it. No distortion of lower symmetry was looked for, except any that an order of spins or orbitals brings, so the crystal may be unstable against one.", "The hull is built from a list of measured and predicted phases of these elements, in the same method. Most of those were relaxed by a learned potential and then loosely by DFT, which in a few left the potential's cell as it was.", "In our tests the cohesive energies of 22 transition metals missed by 0.4 eV per atom on average, and a compound carries its elements' errors in proportion.", "A label such as K1 counts that element's sites, in the structure's order.", "The formation energy is relative to bcc K, fcc Ag, orthorhombic S₈ and O₂ molecules.", "Our list of phases has no other structure of this formula, so none was compared.", "r²SCAN puts Cu's and Ag's filled d levels too high, so such a compound's gap is typically 0.8 to 1.5 eV too narrow, and can close."], "values": {"formation_energy_eV_per_atom": -1.763, "energy_above_hull_meV_per_atom": 19, "cohesive_energy_eV_per_atom": 4.2, "band_gap_eV": 4.22, "gap_is_direct": false, "least_direct_gap_eV": 4.32, "density_g_per_cm3": 3.32, "volume_Å3_per_atom": 14.91, "magnetic_order": "none", "dimensions_of_bonding": 3, "is_polar": false, "nearest_neighbours_Å": {"S–O": 1.46, "Ag–O": 2.45, "K–O": 2.6}, "neighbours": {"K1": "12 O (6 at 2.87 and 6 at 3.30 Å)", "K2": "10 O (1 at 2.60, 6 at 2.88 and 3 at 3.14 Å)", "Ag": "6 O at 2.45 Å [AgO₆ octahedron, angles 84 to 96°]", "S": "4 O (1 at 1.46 and 3 at 1.49 Å)", "O1": "1 S at 1.46 Å and 4 K (1 at 2.60 and 3 at 3.30 Å)", "O2": "1 S at 1.49 Å, 1 Ag at 2.45 Å (S–O–Ag 161°) and 4 K (1 at 2.87, 2 at 2.88 and 1 at 3.14 Å)"}, "shortest_distances_of_other_pairs_Å": {"K–S": 3.33, "K–Ag": 3.53}, "lowest_mixture_of_other_formulas": [{"formula": "K2SO4", "space_group": "Pnma", "share_of_atoms": 0.75, "formation_energy_eV_per_atom": -2.047, "structure_is_from": "the Materials Project"}, {"formula": "Ag2SO4", "space_group": "Fddd", "share_of_atoms": 0.25, "formation_energy_eV_per_atom": -0.986, "structure_is_from": "the Materials Project"}], "energy_above_that_mixture_meV_per_atom": 19}, "structure": {"cell": {"a": 5.709, "c": 7.393}, "sites": [["K", "1a", 0, 0, 0], ["K", "2d", "1/3", "2/3", 0.3297], ["Ag", "1b", 0, 0, 0.5], ["S", "2d", "1/3", "2/3", 0.7803], ["O", "2d", "1/3", "2/3", 0.978], ["O", "6i", 0.192, 0.808, 0.7094]], "relaxed_in": "r²SCAN", "before_relaxation": {"source": "a calculated one, made by putting other elements into a structure from the Materials Project or the Crystallography Open Database and relaxing it with the learned potential PET-OMat", "space_group": "P-3m1", "cell": {"a": 5.831, "c": 7.532}, "sites": [["K", "1a", 0, 0, 0], ["K", "2d", "1/3", "2/3", 0.3216], ["Ag", "1b", 0, 0, 0.5], ["S", "2d", "1/3", "2/3", 0.7765], ["O", "2d", "1/3", "2/3", 0.972], ["O", "6i", 0.1935, 0.8065, 0.7073]]}}, "notes_on_the_results": {"notes": ["Through its 6 O, Ag shares corners with 6 S. Through its 4 O, S shares corners with 3 Ag. That count leaves out K.", "No moments survive from a start with parallel spins.", "The band gap is indirect, from A to Γ. The least direct gap lies at Γ."]}, "run_times": {"relaxation_and_ground_state": ["The learned potential PET-MAD, first guess at the structure, which DFT may not use (14 atoms): 17 s on 4 vCPUs (AMD EPYC).", "r²SCAN single point, 2 runs (14 atoms): 9 s (240 k-points) and 12 s (48 k-points, spin-polarised) on 4 vCPUs.", "r²SCAN relaxation (14 atoms, 48 k-points, 4 steps): 11 s on 4 vCPUs (Intel Xeon).", "r²SCAN single point with band energies, 2 runs (14 atoms, 48 k-points): 5 s (bands at 12 k-points) and 14 s (bands at 38 k-points) on 4 vCPUs.", "Together these used 4.5 vCPU-minutes."]}}